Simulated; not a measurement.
{"formula": "Ba5Fe3W2O15", "space_group": "C2/m", "property": "electric field gradients and quadrupole couplings", "method": {"name": "r²SCAN+U (U = 2.5 eV on Fe and 3 eV on W)", "program": "dft", "known_error": "In our tests on 74 crystals, none a known magnet or with a U, 83 quadrupole couplings lay typically 10% from the measured ones, but small ones can be far off, and in four salts with nearly degenerate d orbitals Fe's Mössbauer splittings were mostly 1.6 to 3 times too large."}, "notes": ["The gradients are for atoms at rest. Vzz is the tensor's principal value of largest size. A coupling is the size of eQVzz/h, for the isotope's tabulated quadrupole moment Q (Stone, IAEA, INDC(NDS)-0833, 2021). A site's number counts its element's sites in the structure's order.", "Spin–orbit coupling is left out, which can move the gradients at and beside W. In our tests it moved some heavy elements' by next to nothing, and Bi's in Bi₂Se₃ by over half.", "We haven't compared a gradient at W1 and W2 with measurement, so the known error doesn't cover it.", "The gradients are those of the magnetic state, whose order, uneven filling of the orbitals or slight distortion can give a site a gradient or an asymmetry that the structure's symmetry forbids. Where it makes a site's atoms differ, the largest is given. An NQR line leaves out the hyperfine field of that order, which would split it.", "The remaining notes are on the crystal's structure and ground state.", "In our tests on oxides, the gap in r²SCAN with a U missed measured ones by 0.5 eV on average, and was about as often too wide as too narrow.", "r²SCAN+U can choose the wrong magnetic order, or give one to a crystal that really has none.", "With a U, an order of the d orbitals can distort a crystal far more than it really does."], "caution": "Some of these results are doubtful; see the notes after them.", "structure": {"cell": {"a": 18.035, "b": 8.144, "c": 12.73, "beta": 134.4}, "sites": [["Ba", "4g", 0, 0.2494, 0], ["Ba", "8j", 0.0963, 0.243, 0.7916], ["Ba", "8j", 0.194, 0.2431, 0.5942], ["Fe", "2c", 0, 0, 0.5], ["Fe", "2d", 0, 0.5, 0.5], ["Fe", "4i", 0.0993, 0, 0.3025], ["Fe", "4i", 0.2964, 0, 0.8964], ["W", "4i", 0.2014, 0, 0.1025], ["W", "4i", 0.4015, 0, 0.703], ["O", "4h", 0, 0.2584, 0.5], ["O", "4i", 0.0499, 0, 0.4009], ["O", "4i", 0.0621, 0, 0.9173], ["O", "4i", 0.1552, 0, 0.1989], ["O", "4i", 0.156, 0, 0.7081], ["O", "4i", 0.2519, 0, 0.0085], ["O", "4i", 0.2628, 0, 0.5169], ["O", "4i", 0.3445, 0, 0.2936], ["O", "4i", 0.3551, 0, 0.8038], ["O", "4i", 0.4507, 0, 0.6089], ["O", "4i", 0.4531, 0, 0.1037], ["O", "8j", 0.0982, 0.266, 0.2933], ["O", "8j", 0.2012, 0.2389, 0.1006]], "relaxed_in": "r²SCAN+U (U = 2.5 eV on Fe and 3 eV on W)", "starting_structure": "a calculated one from the Materials Project"}, "values": {"sites": {"Ba1": {"Vzz_1e21_V_per_m2": -2.49, "asymmetry": 0.31, "isotope": "137Ba", "quadrupole_coupling_size_MHz": 14.2, "highest_NQR_line_MHz": 7.21}, "Ba2": {"Vzz_1e21_V_per_m2": -2.68, "asymmetry": 0.18, "isotope": "137Ba", "quadrupole_coupling_size_MHz": 15.3, "highest_NQR_line_MHz": 7.68}, "Ba3": {"Vzz_1e21_V_per_m2": -3.03, "asymmetry": 0.56, "isotope": "137Ba", "quadrupole_coupling_size_MHz": 17.3, "highest_NQR_line_MHz": 9.08}, "Fe1": {"Vzz_1e21_V_per_m2": -6.38, "asymmetry": 0.36}, "Fe2": {"Vzz_1e21_V_per_m2": -10.6, "asymmetry": 0.04}, "Fe3": {"Vzz_1e21_V_per_m2": 13.9, "asymmetry": 0.17}, "Fe4": {"Vzz_1e21_V_per_m2": -6.41, "asymmetry": 0.56}, "W1": {"Vzz_1e21_V_per_m2": 8.32, "asymmetry": 0.69}, "W2": {"Vzz_1e21_V_per_m2": -14.4, "asymmetry": 0.84}, "O1": {"Vzz_1e21_V_per_m2": 5.83, "asymmetry": 0.11, "Vzz_axis": "along b (towards a neighbouring Fe)", "isotope": "17O", "quadrupole_coupling_size_MHz": 3.61, "highest_NQR_line_MHz": 1.08}, "O2": {"Vzz_1e21_V_per_m2": 5.11, "asymmetry": 0.05, "Vzz_axis": "towards a neighbouring Fe", "isotope": "17O", "quadrupole_coupling_size_MHz": 3.16, "highest_NQR_line_MHz": 0.949}, "O3": {"Vzz_1e21_V_per_m2": 2.06, "asymmetry": 0.03, "Vzz_axis": "towards a neighbouring W", "isotope": "17O", "quadrupole_coupling_size_MHz": 1.28, "highest_NQR_line_MHz": 0.383}, "O4": {"Vzz_1e21_V_per_m2": 2.65, "asymmetry": 0.33, "Vzz_axis": "towards a neighbouring W", "isotope": "17O", "quadrupole_coupling_size_MHz": 1.64, "highest_NQR_line_MHz": 0.481}, "O5": {"Vzz_1e21_V_per_m2": 6.0, "asymmetry": 0.07, "Vzz_axis": "towards a neighbouring Fe", "isotope": "17O", "quadrupole_coupling_size_MHz": 3.71, "highest_NQR_line_MHz": 1.11}, "O6": {"Vzz_1e21_V_per_m2": 3.78, "asymmetry": 0.12, "Vzz_axis": "along its bonds to Fe and W", "isotope": "17O", "quadrupole_coupling_size_MHz": 2.34, "highest_NQR_line_MHz": 0.701}, "O7": {"Vzz_1e21_V_per_m2": 2.32, "asymmetry": 0.67, "Vzz_axis": "towards a neighbouring W", "isotope": "17O", "quadrupole_coupling_size_MHz": 1.43, "highest_NQR_line_MHz": 0.401}, "O8": {"Vzz_1e21_V_per_m2": 3.44, "asymmetry": 0.14, "Vzz_axis": "along its bonds to Fe and W", "isotope": "17O", "quadrupole_coupling_size_MHz": 2.13, "highest_NQR_line_MHz": 0.637}, "O9": {"Vzz_1e21_V_per_m2": 4.44, "asymmetry": 0.16, "Vzz_axis": "along its bonds to Fe and W", "isotope": "17O", "quadrupole_coupling_size_MHz": 2.75, "highest_NQR_line_MHz": 0.82}, "O10": {"Vzz_1e21_V_per_m2": 3.94, "asymmetry": 0.01, "Vzz_axis": "along its bonds to Fe and W", "isotope": "17O", "quadrupole_coupling_size_MHz": 2.44, "highest_NQR_line_MHz": 0.732}, "O11": {"Vzz_1e21_V_per_m2": 3.74, "asymmetry": 0.13, "Vzz_axis": "along its bonds to Fe and W", "isotope": "17O", "quadrupole_coupling_size_MHz": 2.31, "highest_NQR_line_MHz": 0.692}, "O12": {"Vzz_1e21_V_per_m2": 2.01, "asymmetry": 0.32, "Vzz_axis": "towards a neighbouring W", "isotope": "17O", "quadrupole_coupling_size_MHz": 1.24, "highest_NQR_line_MHz": 0.366}, "O13": {"Vzz_1e21_V_per_m2": 4.22, "asymmetry": 0.09, "Vzz_axis": "along b (along its bonds to Fe and W)", "isotope": "17O", "quadrupole_coupling_size_MHz": 2.61, "highest_NQR_line_MHz": 0.782}}}, "ground_state": {"method": "r²SCAN+U", "program": "dft", "energy_above_hull_meV_per_atom": 7, "magnetic_order": "ferrimagnetic"}, "notes_on_the_results": {"notes": ["By Löwdin's projections, O1's p orbital along the axis of Vzz holds 1.64 electrons, and the two across it 1.72 each on average; O2's p orbital along the axis of Vzz holds 1.66 electrons, and the two across it 1.72 each on average; O5's p orbital along the axis of Vzz holds 1.63 electrons, and the two across it 1.72 each on average. These counts move charge from anions to cations, so they compare only between sites with like neighbours, and to about 0.03 electron. In our tests an imbalance of under 0.2 electron followed the gradient poorly.", "Where the asymmetry is near 1, Vzz's sign and axis say little.", "The remaining notes are on the crystal's structure and ground state.", "The crystal's relaxation began in space group I4/m with 50 atoms in the primitive cell, and didn't keep that symmetry.", "The electrons with a U may settle in several states, and this is the lowest that a search found in this cell."]}, "run_times": {"this_property": ["r²SCAN+U single point with electric field gradients (50 atoms, 60 k-points, spin-polarised): 2.0 min on 16 vCPUs (AMD EPYC).", "r²SCAN+U single point (50 atoms, 60 k-points, spin-polarised): 6.4 min on 16 vCPUs (Intel Xeon).", "Together these used 2.2 vCPU-hours."]}}